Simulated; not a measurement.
{"formula": "C2H8NBr", "space_group": "P2_1/m", "property": "relaxed structure and formation energy", "method": {"name": "r²SCAN+rVV10", "program": "dft", "known_error": "On molecular and organic crystals with hydrogen in our tests, none with a Hubbard U, it put 14 formation energies 0.1 eV per atom below their measured enthalpies, and made volumes 5% too small, on average. Its competing phases and elements may have used any of our builds. Put on one zero, their energies agreed within 0.13 meV per atom in nine of ten, but about one magnetic run in fifty ended in another state."}, "notes": ["A learned potential took the relaxation's first steps, and DFT finished it. No distortion of lower symmetry was looked for, except any that an order of spins or orbitals brings, so the crystal may be unstable against one.", "The hull is built from a list of measured and predicted phases of these elements, in the same method. Most of those were relaxed by a learned potential and then loosely by DFT, which in a few left the potential's cell as it was.", "The formation energy leaves out zero-point energy, which matters with so much hydrogen, and in our tests those of compounds rich in N–H bonds lay 0.06 to 0.19 eV per atom below their measured enthalpies.", "The cohesive energy is relative to free atoms, and not to free molecules.", "An organic compound can lie far above the hull and still keep, since its bonds change only over high barriers.", "A label such as C1 counts that element's sites, in the structure's order.", "The formation energy is relative to graphite, H₂ molecules, N₂ molecules and solid Br₂.", "In a crystal of molecules, the gap in r²SCAN+rVV10 was typically 35 to 45% narrower than by G₀W₀ in our tests."], "caution": "Some of these results are doubtful; see the notes after them.", "values": {"formation_energy_eV_per_atom": -0.36, "energy_above_hull_meV_per_atom": 47, "cohesive_energy_eV_per_atom": 3.73, "band_gap_eV": 5.48, "gap_is_direct": true, "least_direct_gap_eV": 5.48, "density_g_per_cm3": 1.87, "volume_Å3_per_atom": 9.31, "magnetic_order": "none", "dimensions_of_bonding": 0, "is_polar": false, "nearest_neighbours_Å": {"H–N": 1.03, "C–H": 1.09, "H–Br": 2.31}, "neighbours": {"C1": "2 H at 1.09 Å (109° apart), 1 N at 1.49 Å and 1 C at 1.51 Å (N–C–C 110°)", "C2": "3 H at 1.09 Å and 1 C at 1.51 Å", "H1 and H4": "1 N at 1.03 to 1.04 Å, facing 1 Br at 2.31 to 2.35 Å (N–H···Br 161 to 172°)", "H2, H3 and H5": "1 C at 1.09 Å", "N": "3 H (2 at 1.03 and 1 at 1.04 Å) and 1 C at 1.49 Å", "Br": "3 H (1 at 2.31 and 2 at 2.35 Å)"}, "lowest_mixture_of_other_formulas": [{"formula": "NH4Br", "space_group": "P-43m", "share_of_atoms": 0.5, "formation_energy_eV_per_atom": -0.6, "structure_is_from": "the Materials Project"}, {"formula": "CH4", "space_group": "I-43m", "share_of_atoms": 0.417, "formation_energy_eV_per_atom": -0.258, "structure_is_from": "the Materials Project"}, {"formula": "C", "share_of_atoms": 0.083}], "energy_above_that_mixture_meV_per_atom": 47}, "structure": {"cell": {"a": 4.459, "b": 6.12, "c": 8.189, "beta": 91.77}, "sites": [["C", "2e", 0.0667, 0.25, 0.2064], ["C", "2e", 0.855, 0.25, 0.0586], ["H", "2e", 0.0369, 0.25, 0.462], ["H", "2e", 0.9814, 0.25, 0.9466], ["H", "4f", 0.2086, 0.1046, 0.2109], ["H", "4f", 0.2394, 0.6121, 0.6347], ["H", "4f", 0.288, 0.6051, 0.9423], ["N", "2e", 0.894, 0.25, 0.3594], ["Br", "2e", 0.4077, 0.25, 0.6656]], "relaxed_in": "r²SCAN+rVV10", "before_relaxation": {"source": "a calculated one from the Materials Project", "space_group": "P2_1/m", "cell": {"a": 4.72, "b": 6.282, "c": 8.529, "beta": 93.34}, "sites": [["C", "2e", 0.0436, 0.25, 0.2174], ["C", "2e", 0.8454, 0.25, 0.0705], ["H", "2e", 0.0169, 0.25, 0.4633], ["H", "2e", 0.968, 0.25, 0.965], ["H", "4f", 0.1796, 0.1078, 0.2241], ["H", "4f", 0.2473, 0.6137, 0.6339], ["H", "4f", 0.2907, 0.608, 0.9335], ["N", "2e", 0.8789, 0.25, 0.3622], ["Br", "2e", 0.3823, 0.25, 0.6577]]}}, "notes_on_the_results": {"notes": ["The strongest bonds, judged by their lengths, form separate C₂H₈N groups and single Br atoms, and the shortest contact between those is H–Br at 2.31 Å. Between atoms other than H it is N–Br at 3.34 Å.", "Learned potentials relaxed some other structures of this formula and put them higher, and DFT didn't calculate them, so one may still be lower.", "No moments survive from a start with parallel spins.", "The band gap is direct, at Γ. The valence bands are as high at a point near k = (0, 0.2, 0), to within 0.01 eV. Here k is in the reciprocal axes of the conventional cell."]}, "run_times": {"relaxation_and_ground_state": ["r²SCAN+rVV10 single point (24 atoms, 40 k-points, spin-polarised): 5 s on 16 vCPUs (AMD EPYC).", "r²SCAN+rVV10 relaxation, 2 runs (24 atoms): 9 s (168 k-points, 2 steps) and 13 s (40 k-points, 11 steps) on 16 vCPUs (AMD EPYC).", "r²SCAN+rVV10 single point with band energies, 2 runs (24 atoms, 40 k-points): 5 s (bands at 100 k-points) and 5 s (bands at 14 k-points) on 16 vCPUs (AMD EPYC).", "Together these used 9.9 vCPU-minutes."]}}